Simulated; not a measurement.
{"formula": "ZnMn2Te4", "space_group": "Fd-3m", "property": "orbital make-up of the electronic states", "method": {"name": "r²SCAN+rVV10, with Löwdin's projections of the states", "program": "our DFT code", "known_error": "In our tests on 61 crystals, our DFT code and VASP agreed within 0.05 eV on a centre and 1 point on a share nine times in ten, but another choice of orbitals often changes a share by 10 to 60% of itself, and typically moves a centre by 0.1 eV, or by 0.3 for an early metal's d and 0.7 for a metal's p."}, "notes": ["Our DFT code projects the states on free atoms' orbitals, made orthogonal by Löwdin's method, and our own script averages over energy, so counts and shares are approximate.", "A shell's centre is the mean energy of the middle 80% of its filled states, over all its element's atoms, and its marks are the means around their 10% and 90% points. Its count includes its share of the bonds, so a formally empty shell has one too.", "In our tests against measurement (in arXiv:1505.05245 and arXiv:2007.11150), r²SCAN put the d states of Zn and Cd 1.6 to 3.2 eV too high.", "Energies are from the Fermi level, and states are counted down to −12 eV, or −17 for Zn 3d, Te 5s and Te 5p. A shell may have gaps between its marks, so its centre is a mean and needn't be a level. Weight in a distant band can pull a mark far out, and the centre too.", "Densities of states are of both spins, and are converged to about 5%, except beside narrow peaks and in dips. Those at the Fermi level are averaged over about 0.1 eV, so beside a steep edge they take in its tail.", "The rest of the states lies in shells that aren't named, such as most elements' outer s, or in no orbital, as between the atoms. Most metals' empty p shells aren't projected on, so their neighbours' counts and shares take in part of that weight.", "These states are calculated without spin–orbit coupling, which would split Te 5p.", "The remaining notes are on the crystal's structure and ground state.", "r²SCAN+rVV10 can give a metal moments that are too large, or that the real one lacks, and can choose the wrong order."], "caution": "The crystal's structure or ground state is in some doubt; see the notes after the results.", "values": {"filled_shells": {"Zn 3d": {"electrons_per_atom": 10.0, "centre_eV": -7.43, "lower_mark_eV": -7.5, "upper_mark_eV": -7.4}, "Mn 3d": {"electrons_per_atom": 5.4, "centre_eV": -3.56, "lower_mark_eV": -4.5, "upper_mark_eV": -1.8}, "Te 5s": {"electrons_per_atom": 1.9, "centre_eV": -11.39, "lower_mark_eV": -12.1, "upper_mark_eV": -8.6}, "Te 5p": {"electrons_per_atom": 4.7, "centre_eV": -2.87, "lower_mark_eV": -5.2, "upper_mark_eV": -0.9}}, "states_at_the_fermi_level_per_eV_per_atom": 0.37, "mean_states_per_eV_per_atom_in_ranges_from_the_fermi_level": {"−1.5 to 0 eV": 0.42, "−0.3 to 0 eV": 0.35, "0 to 0.3 eV": 0.34, "0 to 1.5 eV": 0.35}, "shares_at_the_fermi_level_percent": {"Te 5p": 76, "Mn 3d": 18, "Te 5s": 2, "the rest": 4}, "states_at_the_fermi_level_per_eV_per_atom_of_its_element": {"Zn 3d": 0.011, "Mn 3d": 0.23, "Te 5s": 0.012, "Te 5p": 0.49}}, "structure": {"origin_choice": 2, "cell": {"a": 11.463}, "sites": [["Zn", "8a", 0.125, 0.125, 0.125], ["Mn", "16d", 0.5, 0.5, 0.5], ["Te", "32e", 0.2571, 0.2571, 0.2571]], "relaxed_in": "r²SCAN+rVV10", "starting_structure": "a calculated one from the Materials Project"}, "ground_state": {"method": "r²SCAN+rVV10", "program": "our DFT code", "energy_above_hull_meV_per_atom": 38, "magnetic_order": "ferromagnetic"}, "notes_on_the_results": {"notes": ["Within 1.5 eV of the Fermi level the density of states, per eV and atom and averaged over about 0.1 eV, is highest (0.72) at the lower end of that range. Within 1.5 eV of the Fermi level it is lowest (0.18) at +1.00 eV.", "The remaining notes are on the crystal's structure and ground state.", "The Mn ions lie on a symmetry axis and, by a rough count from the net moment, may have their d level partly filled, and no run started from a Jahn–Teller distortion that alternates from ion to ion. So r²SCAN+rVV10 could have missed a gap that needs such a distortion, or an order of the orbitals or charges."]}, "run_times": {"this_property": ["Our DFT code, r²SCAN+rVV10 single point with density of states (14 atoms, 6×6×6 k-mesh, 10×10×10 k-mesh for the density of states, spin-polarised): 44 s on 16 vCPUs (AMD EPYC)."]}}